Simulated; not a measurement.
{"formula": "ZrPd4Al3", "space_group": "R-3m", "property": "Bader charges", "method": {"name": "r²SCAN, with Bader's analysis of the density", "program": "our DFT code", "known_error": "In our tests on over 100 crystals, our DFT code's and VASP's mean charges of an element differed by 0.01 e in the median, and by about 0.3 e at most, in perchlorates, where our DFT code's match a calculation with all the electrons."}, "notes": ["Sites are numbered by element in the order of the structure's list, and are given only where an element's atoms differ by 0.05 e or more.", "A Bader charge is not an oxidation state: in a salt it's usually smaller, and in an alloy it also counts how the atoms share the space.", "Our own script averages the atoms' charges, and gives any maximum of the density on a bond between two like atoms of a non-metal or metalloid to those atoms.", "Electrons between the atoms, as in an electride, count as an atom's unless the density has a maximum there."], "structure": {"cell": {"a": 4.3, "c": 23.39}, "sites": [["Zr", "3a", 0, 0, 0], ["Pd", "6c", 0, 0, 0.1303], ["Pd", "6c", 0, 0, 0.3941], ["Al", "3b", 0, 0, 0.5], ["Al", "6c", 0, 0, 0.2477]], "relaxed_in": "r²SCAN", "starting_structure": "a calculated one from the Alexandria database"}, "values": {"mean_charges_e": {"Zr": 1.73, "Pd": -1.74, "Al": 1.75}, "charges_of_unlike_sites_e": {"Pd1": -1.45, "Pd2": -2.03, "Al1": 1.93, "Al2": 1.66}, "mean_basin_volumes_Å3": {"Zr": 14.0, "Pd": 22.3, "Al": 7.2}}, "ground_state": {"method": "r²SCAN", "program": "our DFT code", "energy_above_hull_meV_per_atom": 68, "magnetic_order": "none"}, "run_times": {"this_property": ["Our DFT code, r²SCAN single point with Bader charges (8 atoms, 864 k-points): 23 s on 4 vCPUs (AMD EPYC)."]}}